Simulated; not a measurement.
{"formula": "SrCN2", "space_group": "R-3m", "property": "an insulator's quasiparticle gap, with spin–orbit coupling", "method": {"name": "G₀W₀ with spin–orbit coupling, starting from the crystal as relaxed in r²SCAN", "program": "dft", "run_in": "G₀W₀ with spin–orbit coupling", "as_run": ["G₀W₀ from r²SCAN, by the DFT code, on the structure that r²SCAN relaxed in the DFT code, with the screening's full dependence on frequency and without phonons. Each band edge is then moved as spin–orbit coupling moves it in r²SCAN."], "by_quantity": ["band gap, least direct gap: G₀W₀ from r²SCAN, plus r²SCAN's shift by spin–orbit coupling"], "in_general": "One step of many-body perturbation theory corrects the band edges, usually r²SCAN's. With elements beyond Ni, each then moves as spin–orbit coupling moves it in r²SCAN. Excitons and phonons are left out. On 23 heavy-atom crystals it missed measured gaps by 0.2 eV on average and 0.9 at worst, mostly too wide. Beyond those, CsF's was 0.8 too narrow. Copper's filled d levels make gaps about 1 eV too narrow, probably partly because our basis is incomplete. The DFT code calculates the quasiparticle levels, and r²SCAN's with and without the coupling. Our own scripts extrapolate the first in plane waves and k-points, interpolate them onto the crystal's denser bands, and add the coupling's effect.", "caveats": ["No parameter was fitted to measurement, but r²SCAN is G₀W₀'s usual start here because it came nearest to measured gaps in tests, which may have included this crystal."]}, "notes": ["G₀W₀ from r²SCAN, by the DFT code, on the structure that r²SCAN relaxed in the DFT code, with the screening's full dependence on frequency and without phonons. Each band edge is then moved as spin–orbit coupling moves it in r²SCAN."], "values": {"band_gap_by_G₀W₀_plus_r²SCAN's_shift_by_spin–orbit_coupling_in_eV": 5.5, "least_direct_gap_by_G₀W₀_plus_r²SCAN's_shift_by_spin–orbit_coupling_in_eV": 6.48, "excess_of_the_least_direct_gap_over_the_band_gap_by_G₀W₀_plus_r²SCAN's_shift_by_spin–orbit_coupling_in_eV": 0.98}, "structure": {"cell": {"a": 3.973, "c": 15.095}, "sites": [["Sr", "3a", 0, 0, 0], ["C", "3b", 0, 0, 0.5], ["N", "6c", 0, 0, 0.4185]], "relaxed_in": "r²SCAN", "starting_structure": "a measured one from the Crystallography Open Database"}, "notes_on_the_results": {"notes": ["Band gap in G₀W₀, with spin–orbit coupling: 5.50 eV, indirect, from the zone-boundary point k = (0, 0, 1.5) to Γ. The least direct gap is 6.48 eV, at a point near k = (0.02, 0, 0.67). Here k is in the reciprocal axes of the conventional cell. Without the coupling the band gap is 5.51 eV. The steps and the error that follow are of that gap.", "In r²SCAN, G₀W₀'s two edge states lie 3.55 eV apart. With bare exact exchange in place of r²SCAN's exchange and correlation they would lie 10.6 eV apart, so screening takes back 5.1 eV. The quasiparticles' weights Z are 0.80 at the top and 0.86 at the bottom.", "Convergence: 128 k-points, with the screening and the empty bands cut off at 100 eV, give an unconverged 4.97 eV. Extrapolating the mesh, from 32 and 128 points, changes that by 0.00 eV. Extrapolating the basis, by runs with harder PAW files and cutoffs of up to 400 eV on a coarser mesh, and by a remainder that is fitted to higher cutoffs in small cells, changes it by +0.54 eV. The numerical error is about ±0.06 eV, mostly from the basis."], "on_the_method": {"caveats": ["The numerical error is about ±0.06 eV, mostly from the basis."], "uncertainty_of_the_calculation": {"band gap": "0.06 eV"}}}, "run_times": {"this_calculation": ["G₀W₀@r²SCAN quasiparticle energies with their ground state, 6 runs (4 atoms): from 3 s (2×2×2 k-mesh, 168 bands, 100 eV screening cutoff) to 16 s (2×2×2 k-mesh, 1,261 bands, 400 eV screening cutoff) on 4 vCPUs (AMD EPYC), summing to 43 s.", "r²SCAN single point with band energies, 2 runs (4 atoms, 196 k-points): 4 s (bands at 12 k-points) and 4 s (bands at 1 k-point) on 4 vCPUs (AMD EPYC).", "r²SCAN+SOC single point with band energies (4 atoms, 196 k-points, with a search for the band edges over many further k-points): 10 s on 4 vCPUs (AMD EPYC).", "Together these used 4.1 vCPU-minutes."]}}